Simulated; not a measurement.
{"property": "adsorption energy", "adsorbate": "O2", "adsorbate_name": "oxygen", "adsorbate_formula": "O2", "surface": "a free monolayer of WS₂", "series": ["Adsorption of light diatomic gases on a free monolayer of WS₂, changing the molecule", "Adsorption of oxidants on a free monolayer of WS₂, changing the oxidant", "Adsorption of O2 on layered materials, changing the material"], "definition": "The energy of the slab with one adsorbate, less those of the relaxed clean slab and the free adsorbate, so that a negative one means binding. It has no zero-point, thermal or spin–orbit term.", "method": "Plane-wave PAW DFT, with a dipole correction and Gaussian smearing of 0.01 eV, extrapolated to none. r²SCAN+rVV10 relaxed the slabs at a cutoff of 570 eV with a shifted 2×2 mesh. rev-vdW-DF2, RPBE-D3, HSE06-D3 and ωB97M-V are self-consistent single points on those structures, at 510 eV (570 for ωB97M-V). D3 is the dftd3 library's, with zero damping for RPBE and Becke–Johnson damping for HSE06. The free adsorbate is in a box, at Γ. The DFT code's cutoffs are the middle of a smooth edge, and its single points have its search for lower electronic states. Its runs with the adsorbate are spin-polarised, with a free moment.", "slab": "The sheet has the bulk crystal's lattice, and one atom is held so that it can't drift. Its cell has 32 S and 16 W, and one adsorbate on one side, which is 0.72 per nm².", "search": "The learned potential PET-MAD with D3 proposed poses from 80 starts and 24 further moves. DFT took a few steps in 21 trials, starting with 0 or 2 unpaired electrons, and went on to relax 5. The search was for the whole molecule, and didn't look for its reactions, whose products may lie much lower. Starts were put in contact, so a barrier may lie between the gas and a structure here.", "known_errors": "Against 9 measured energies of hydrocarbons, N₂ and CO on graphite or graphene, r²SCAN+rVV10 passed our check. It missed them by 0.01 eV on average (3% of their mean), and changes between like cases by 0.02 eV (7%). The other methods' errors in the energies were 6% in rev-vdW-DF2 and 6% in RPBE-D3. None of those adsorbates was a radical or a reactive fragment, so this case counts as unchecked. In 76 adsorptions of molecules on silicon and, less often, its oxide and nitride, mostly weak ones, the mean differences from our values corrected to CCSD(T) were 8% (0.05 eV) for r²SCAN+rVV10, 10% for rev-vdW-DF2, 12% for ωB97M-V, 15% for RPBE-D3 and 17% for HSE06-D3. In 70 random cases, two searches that were at least as thorough as this one differed by over 0.05 eV in five (by up to 1.2 eV, or about 50%), and in a sixth only one of them found a minimum with the molecule whole. So a lower structure is missed in a few per cent or more. In 25 cases, 1.3 to 2 times the area moved the energy by 0.02 eV on average (1%), and 0.19 at most. In 27 cases on nine crystalline faces, a slab half as thick again moved it by 0.01 eV on average (1%) and 0.08 at most, but on rutile TiO₂(110) the thickness moved it by up to 0.3 eV (12%).", "adsorption_energy_eV": {"r²SCAN+rVV10": -0.11, "rev-vdW-DF2": -0.09, "RPBE-D3": -0.1, "HSE06-D3": -0.12, "ωB97M-V": -0.11}, "agreement": "The 5 functionals agree on the sign. They span 0.03 eV, or 27% of r²SCAN+rVV10's value.", "in_r²SCAN+rVV10": {"geometry": {"about": "A bond here is a distance within 0.4 Å of the sum of two covalent radii, or 0.3 Å with H.", "binding": "No atom of it is within bonding distance of the surface, and it has no ordinary hydrogen bond.", "pair_that_comes_nearest_to_a_bond_ang": {"adsorbate O to surface S": 3.5}, "height_of_its_lowest_O_over_the_outermost_S_ang": 3.06, "its_most_changed_bonds_free_and_adsorbed_ang": {"O–O": [[1.205, 1.206]]}, "largest_move_in_the_slab_but_for_H_ang": {"S": 0.0}, "shortest_distance_to_its_periodic_images_ang": 11.64}, "parts_of_the_energy_eV": {"straining_the_slab": 0.0, "straining_the_adsorbate": 0.0, "joining_the_two_in_those_shapes": -0.11}, "rVV10's_term_within_the_whole_eV": -0.08, "bader_charges_e": {"net_on_the_adsorbate's_atoms": -0.01}, "dipole_of_the_free_adsorbate_debye": 0.0, "shift_of_the_vacuum_level_on_adsorption_eV": -0.02, "moments_muB": {"free_adsorbate": 2.0, "clean_slab": 0.0, "slab_with_the_adsorbate": 2.0, "of_which_on_the_adsorbate_by_hirshfeld": 1.99}, "vibrations": {"about": "Harmonic and unscaled. The slab is fixed. Modes against the surface are rough, and those under 100 cm⁻¹ aren't listed.", "free_per_cm": [1627], "adsorbed_per_cm": [1621], "change_of_zero_point_energy_on_adsorption_eV": 0.01}, "structure": {"about": "In Å, from the slab's nearest atom, with z along the outward normal.", "cell_ang": [[12.682, 0.0, 0.0], [-6.341, 10.983, 0.0], [0.0, 0.0, 20.0]], "adsorbate": ["O -1.60 0.71 3.06", "O -1.58 -0.50 3.08"], "nearest_atoms_of_the_slab": ["S 0.00 0.00 0.00", "S -3.18 0.00 0.00", "S -1.59 2.75 0.00", "S -1.59 -2.75 0.00", "W -1.59 0.92 -1.56", "S -4.76 2.75 0.00", "S 1.58 2.75 0.00", "S 1.58 -2.75 0.00", "S -4.76 -2.75 0.00", "W 0.00 -1.83 -1.56"]}}, "orbital_levels_from_the_vacuum_eV": {"about": "A thin slab's edges differ from a thick crystal's, and may be those of either face. An empty level within 1.2 eV of the vacuum is left out.", "r²SCAN+rVV10": {"clean_slab_over_the_whole_zone": {"highest_filled": -5.95, "lowest_empty": -3.98}, "free_adsorbate": {"highest_filled": -7.38, "lowest_empty": -3.94}, "clean_slab_on_the_mesh": {"highest_filled": -6.01, "lowest_empty": -3.9}, "with_the_adsorbate_on_the_mesh": {"highest_filled": -5.99, "lowest_empty": -4.09, "shares_of_those_on_the_adsorbate": [0.0, 0.95]}}, "HSE06": {"clean_slab_over_the_whole_zone": {"highest_filled": -6.12, "lowest_empty": -3.79}, "free_adsorbate": {"highest_filled": -8.58, "lowest_empty": -3.29}, "clean_slab_on_the_mesh": {"highest_filled": -6.19, "lowest_empty": -3.69}, "with_the_adsorbate_on_the_mesh": {"highest_filled": -6.17, "lowest_empty": -3.68, "shares_of_those_on_the_adsorbate": [0.0, 0.0]}}}, "runs_below": "They are those on the slab with its adsorbate, and any that ran out of memory. The references' had like inputs, and are left out with their warnings. The first steps were stopped after six on purpose, which the DFT code can call a failure.", "run_times": ["search for poses with the learned potential PET-MAD-S 1.6.0 and D3 (50 atoms): 165 s on 16 vCPUs (AMD EPYC).", "r²SCAN+rVV10 first steps from several poses in the DFT code, 5 runs (50 atoms): 348 to 521 s each on 8 vCPUs (AMD EPYC).", "r²SCAN+rVV10 relaxation, 4 runs (50 atoms): 126 to 254 s each on 8 vCPUs (AMD EPYC).", "r²SCAN+rVV10 forces at displaced structures, for vibrations, in the DFT code (50 atoms): 541 s on 8 vCPUs (AMD EPYC).", "r²SCAN+rVV10 single point (50 atoms): 306 s on 8 vCPUs (AMD EPYC).", "rev-vdW-DF2 and RPBE single points (50 atoms): 291 s on 8 vCPUs (AMD EPYC).", "HSE06 single point (50 atoms): 37 s on one H200.", "ωB97M-V single point (50 atoms): 95 s on one H200."]}